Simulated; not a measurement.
{"formula": "Ba8Pd4Pt", "space_group": "R-3m", "property": "relaxed structure and formation energy", "method": {"name": "r²SCAN", "program": "our DFT code", "known_error": "On alloys and other crystals with few anions or none in our tests, it missed measured formation enthalpies by 0.05 eV per atom and volumes by 1.5% on average. Its competing phases and elements may have used any of our builds. Put on one zero, their energies agreed within 0.13 meV per atom in nine of ten, but about one magnetic run in fifty ended in another state."}, "notes": ["A learned potential took the relaxation's first steps, and DFT finished it. No distortion of lower symmetry was looked for, except any that an order of spins or orbitals brings, so the crystal may be unstable against one.", "The values with spin–orbit coupling rest on a further run, with no atom moved and the spins started along c. All the others leave it out. In our tests on six compounds, our DFT code and VASP differed by 0.01 eV per atom on average in the coupling's effect on the formation energy.", "The hull is built from a list of measured and predicted phases of these elements, in the same method. Most of those were relaxed by a learned potential and then loosely by DFT, which in a few left the potential's cell as it was.", "In our tests the cohesive energies of 22 transition metals missed by 0.4 eV per atom on average, and a compound carries its elements' errors in proportion.", "The states at the Fermi level are averaged over about 0.1 eV.", "A label such as Ba1 counts that element's sites, in the structure's order.", "The formation energy is relative to bcc Ba, fcc Pd (ferromagnetic in r²SCAN, unlike the real metal; the moments lower that metal by about 10 meV per Pd atom) and fcc Pt.", "Our list of phases has no other structure of this formula, so none was compared."], "caution": "Some of these results are doubtful; see the notes after them.", "values": {"formation_energy_eV_per_atom": -0.527, "energy_above_hull_meV_per_atom": 30, "cohesive_energy_eV_per_atom": 3.48, "band_gap_eV": 0.0, "states_at_fermi_level_per_eV_per_atom": 0.44, "unenhanced_sommerfeld_coefficient_mJ_per_K2_per_mol_of_atoms": 1.05, "density_g_per_cm3": 5.3, "volume_Å3_per_atom": 41.46, "magnetic_order": "ferromagnetic", "kind_of_order_is_decided_in_this_method": false, "net_moment_μB_per_formula_unit": 0.53, "formation_energy_with_spin_orbit_eV_per_atom": -0.511, "band_gap_with_spin_orbit_eV": 0.0, "states_at_fermi_level_with_spin_orbit_per_eV_per_atom": 0.45, "dimensions_of_bonding": 3, "is_polar": false, "nearest_neighbours_Å": {"Ba–Pd": 3.15, "Ba–Pt": 3.2}, "neighbours": {"Ba1": "3 Pd at 3.15 Å", "Ba2": "3 Pd (2 at 3.16 and 1 at 3.26 Å) and 1 Pt at 3.20 Å", "Pd1": "6 Ba at 3.26 Å [octahedron]", "Pd2": "6 Ba (2 at 3.15 and 4 at 3.16 Å) [octahedron, angles 87 to 93°]", "Pt": "6 Ba at 3.20 Å [octahedron]"}, "lowest_mixture_of_other_formulas": [{"formula": "Ba2Pd", "space_group": "R3m", "share_of_atoms": 0.462, "formation_energy_eV_per_atom": -0.452, "structure_is_from": "OQMD"}, {"formula": "BaPd", "space_group": "P6_3/mmc", "share_of_atoms": 0.308, "formation_energy_eV_per_atom": -0.589, "structure_is_from": "the Materials Project"}, {"formula": "Ba2Pt", "space_group": "R-3m", "share_of_atoms": 0.231, "formation_energy_eV_per_atom": -0.723, "structure_is_from": "Alexandria"}], "energy_above_that_mixture_meV_per_atom": 30}, "structure": {"cell": {"a": 9.169, "c": 22.208}, "sites": [["Ba", "6c", 0, 0, 0.2562], ["Ba", "18h", 0.1615, 0.8385, 0.5862], ["Pd", "3a", 0, 0, 0], ["Pd", "9e", 0.5, 0, 0], ["Pt", "3b", 0, 0, 0.5]], "relaxed_in": "r²SCAN", "before_relaxation": {"source": "a calculated one from the Alexandria database", "space_group": "R-3m", "cell": {"a": 9.245, "c": 22.416}, "sites": [["Ba", "6c", 0, 0, 0.256], ["Ba", "18h", 0.1618, 0.8382, 0.5862], ["Pd", "3a", 0, 0, 0], ["Pd", "9e", 0.5, 0, 0], ["Pt", "3b", 0, 0, 0.5]]}}, "notes_on_the_results": {"notes": ["The magnetic order is undecided, since no order with opposed spins was tried. DFT often gives a metal weak moments that the real one lacks, so this one's may not be real."]}, "run_times": {"relaxation_and_ground_state": ["The learned potential PET-MAD, first guess at the structure, which DFT may not use (13 atoms): 14 s on 4 vCPUs (AMD EPYC).", "Our DFT code, r²SCAN single point, 4 runs (13 atoms): from 18 s (4×4×4 k-mesh, light settings) to 64 s (4×4×4 k-mesh, spin-polarised, light settings) on 4 vCPUs (AMD EPYC), summing to 2.4 min.", "Our DFT code, r²SCAN relaxation, 2 runs (13 atoms, spin-polarised): 30 s (4×4×4 k-mesh, 5 steps) and 50 s (6×6×6 k-mesh, 3 steps) on 16 vCPUs (AMD EPYC).", "Our DFT code, r²SCAN single point with band energies (13 atoms, 6×6×6 k-mesh, bands at 60 k-points, spin-polarised): 71 s on 16 vCPUs (AMD EPYC).", "Our DFT code, r²SCAN single point with density of states (13 atoms, 50 k-points, 400-point k-mesh for the density of states, spin-polarised): 47 s on 16 vCPUs (AMD EPYC).", "Our DFT code, r²SCAN+SOC single point with density of states (13 atoms, 50 k-points, 400-point k-mesh for the density of states): 97 s on 16 vCPUs (AMD EPYC).", "Together these used 89 vCPU-minutes."]}}